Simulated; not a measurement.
{"formula": "Ce2NpN4", "space_group": "Pbam", "property": "Mössbauer parameters", "of": {"nucleus": "237Np"}, "method": {"name": "r²SCAN", "program": "dft", "known_error": "In our tests its isomer shifts missed 6 measured ones by 6 mm/s on average, of a range of 92."}, "notes": ["The parameters are for atoms at rest. They are calculated with harder PAW data than usual. Velocities are for the γ ray of 59.54 keV. The coupling is eQVzz, for the ground level's tabulated quadrupole moment Q of +3886 mb (Stone, IAEA, INDC(NDS)-0833, 2021).", "The isomer shift is against NpAl₂, from the density at the nucleus by a straight line that is fitted to the measured shifts of 6 sites. So few sites, of which only one is in a metal, make the known error itself unsure. The one of Np(VI) was missed by 16 mm/s when it was left out of the fit. We haven't compared this nucleus's calculated couplings with measured ones.", "Spin–orbit coupling is left out, which can move the gradients at and beside Ce and Np. In our tests it moved some heavy elements' by next to nothing, and Bi's in Bi₂Se₃ by over half.", "The gradients are those of the magnetic state, whose order, uneven filling of the orbitals or slight distortion can give a site a gradient or an asymmetry that the structure's symmetry forbids.", "The remaining notes are on the crystal's structure and ground state.", "r²SCAN leaves the 4f electron of trivalent Ce at the Fermi level, which can make an insulator a metal. A partly filled 4f shell has several states in r²SCAN, and a calculation can end in one that is up to 0.1 eV per atom above the lowest.", "A partly filled 5f shell has several states in r²SCAN, and a calculation can end in one that is up to 0.1 eV per atom above the lowest, with another gap and another ranking of the magnetic orders. In our tests, r²SCAN's volumes for metals with moments on uranium, plutonium or americium ran from 6% too small to 15% too large.", "The ground state's moments on neptunium are the spins alone, without the orbital moments that spin–orbit coupling brings. The real moments on neptunium, and their order, may be quite different, and in many such metals they vanish.", "DFT can miss strong correlation in the 5f bands of neptunium, so the real states at the Fermi level may be quite different.", "r²SCAN can give a metal moments that are too large, or that the real one lacks, and can choose the wrong order."], "structure": {"cell": {"a": 5.93, "b": 10.122, "c": 3.569}, "sites": [["Ce", "4g", 0.0595, 0.3258, 0], ["Np", "2b", 0, 0, 0.5], ["N", "4g", 0.2386, 0.0408, 0], ["N", "4h", 0.1445, 0.8128, 0.5]], "relaxed_in": "r²SCAN", "starting_structure": "a calculated one from the Alexandria database"}, "values": {"sites": {"Np": {"isomer_shift_mm_per_s": -37, "quadrupole_coupling_mm_per_s": null}}}, "ground_state": {"method": "r²SCAN", "program": "dft", "energy_above_hull_meV_per_atom": 0, "magnetic_order": "ferromagnetic"}, "notes_on_the_results": {"notes": ["At Np the calculation gives a quadrupole coupling eQVzz of +86.41 mm/s, from Vzz = +44.2 at 46° to its shortest bond (to N) and η = 0.71, with Vzz in 10²¹ V/m².", "No quadrupole coupling is given as a value, since the f shell may be partly filled, and this calculation can't be relied on for which of its orbitals are filled.", "No hyperfine field is given, since at Np it usually comes mostly from the 5f electrons' orbital moment, which needs spin–orbit coupling."]}, "run_times": {"this_property": ["r²SCAN single point with electric field gradients, 2 runs (14 atoms, spin-polarised, 800 eV cutoff): 3.0 min (440 k-points) and 3.4 min (910 k-points) on 16 vCPUs (AMD EPYC)."]}}